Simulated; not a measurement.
{"formula": "Mg4ZnO4(OH)2", "space_group": "P-3m1", "property": "orbital make-up of the electronic states", "method": {"name": "r²SCAN+rVV10, with Löwdin's projections of the states", "program": "our DFT code", "known_error": "In our tests on 61 crystals, our DFT code and VASP agreed within 0.05 eV on a centre and 1 point on a share nine times in ten, but another choice of orbitals often changes a share by 10 to 60% of itself, and typically moves a centre by 0.1 eV, or by 0.3 for an early metal's d and 0.7 for a metal's p."}, "notes": ["Our DFT code projects the states on free atoms' orbitals, made orthogonal by Löwdin's method, and our own script averages over energy, so counts and shares are approximate.", "A shell's centre is the mean energy of the middle 80% of its filled states, over all its element's atoms, and its marks are the means around their 10% and 90% points. Its count includes its share of the bonds, so a formally empty shell has one too.", "What a shell has below the lowest energy that is counted, as in the 2s bands of N, O and F, is left out, so its count can be short.", "In our tests against measurement (in arXiv:1505.05245 and arXiv:2007.11150), r²SCAN put the d states of Zn and Cd 1.6 to 3.2 eV too high.", "Energies are from the valence-band top, and states are counted down to −12 eV, or −17 for Zn 3d. A shell may have gaps between its marks, so its centre is a mean and needn't be a level. Weight in a distant band can pull a mark far out, and the centre too.", "The shares of the highest filled and the lowest empty state are means over any states that are degenerate with them. Those within 0.3 eV can differ, since a flatter band nearby can outweigh that state.", "The remaining notes are on the crystal's structure and ground state.", "The gap in r²SCAN+rVV10 is typically 20 to 30% too narrow, by our tests."], "caution": "Some of these results are doubtful; see the notes after them.", "structure": {"cell": {"a": 3.012, "c": 14.555}, "sites": [["Mg", "2d", "1/3", "2/3", 0.1664], ["Mg", "2d", "1/3", "2/3", 0.6674], ["Zn", "1a", 0, 0, 0], ["O", "2c", 0, 0, 0.2493], ["O", "2d", "1/3", "2/3", 0.4054], ["O", "2d", "1/3", "2/3", 0.9146], ["H", "2d", "1/3", "2/3", 0.4712]], "relaxed_in": "r²SCAN+rVV10", "starting_structure": "a calculated one, made by putting other elements into a structure from the Materials Project or the Crystallography Open Database and relaxing it with the learned potential PET-OMat"}, "values": {"filled_shells": {"Zn 3d": {"electrons_per_atom": 9.9, "centre_eV": -4.23, "lower_mark_eV": -5.2, "upper_mark_eV": -2.1}, "O 2p": {"electrons_per_atom": 5.4, "centre_eV": -2.53, "lower_mark_eV": -5.6, "upper_mark_eV": -0.7}, "H 1s": {"electrons_per_atom": 0.3, "centre_eV": -6.61, "lower_mark_eV": -7.4, "upper_mark_eV": -4.8}}, "shares_within_0.3_eV_of_the_valence_band_top_percent": {"O 2p": 83, "Zn 3d": 15, "the rest": 2}, "shares_within_0.3_eV_of_the_conduction_band_bottom_percent": {"O 2p": 10, "H 1s": 9, "the rest": 81}, "shares_of_the_highest_filled_state_percent": {"O 2p": 85, "Zn 3d": 14, "the rest": 1}, "shares_of_the_lowest_empty_state_percent": {"H 1s": 10, "O 2p": 6, "the rest": 83}}, "ground_state": {"method": "r²SCAN+rVV10", "program": "our DFT code", "energy_above_hull_meV_per_atom": 27, "magnetic_order": "none"}, "notes_on_the_results": {"notes": ["The rest of the states lies in shells that aren't named, such as most elements' outer s, or in no orbital, as between the atoms. At the conduction-band bottom it is so large that the named shells are a poor description. Most metals' empty p shells aren't projected on, so their neighbours' counts and shares take in part of that weight."]}, "run_times": {"this_property": ["Our DFT code, r²SCAN+rVV10 single point with density of states (13 atoms, 300 k-points, 1,764-point k-mesh for the density of states): 9 s on 16 vCPUs (Intel Xeon)."]}}